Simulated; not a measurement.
{"formula": "C5H10N2O", "space_group": "Cc", "property": "relaxed structure and formation energy", "method": {"name": "r²SCAN+rVV10", "program": "dft", "known_error": "On molecular and organic crystals with hydrogen in our tests, none with a Hubbard U, it put 14 formation energies 0.1 eV per atom below their measured enthalpies, and made volumes 5% too small, on average. Its competing phases and elements may have used any of our builds. Put on one zero, their energies agreed within 0.13 meV per atom in nine of ten, but about one magnetic run in fifty ended in another state."}, "notes": ["The hull is built from a list of measured and predicted phases of these elements, in the same method. Most of those were relaxed by a learned potential and then loosely by DFT, which in a few left the potential's cell as it was.", "The formation energy leaves out zero-point energy, which matters with so much hydrogen, and in our tests those of compounds rich in N–H bonds lay 0.06 to 0.19 eV per atom below their measured enthalpies.", "The cohesive energy is relative to free atoms, and not to free molecules.", "An organic compound can lie far above the hull and still keep, since its bonds change only over high barriers.", "The groups are judged by their atoms' distances, and leave out bonds to metals.", "A label such as C1 counts that element's sites, in the structure's order.", "The formation energy is relative to graphite, H₂ molecules, O₂ molecules and N₂ molecules.", "Our list of phases has no other structure of this formula, so none was compared.", "In a crystal of molecules, the gap in r²SCAN+rVV10 was typically 35 to 45% narrower than by G₀W₀ in our tests."], "values": {"formation_energy_eV_per_atom": -0.286, "energy_above_hull_meV_per_atom": 93, "cohesive_energy_eV_per_atom": 4.42, "band_gap_eV": 4.66, "gap_is_direct": false, "least_direct_gap_eV": 4.91, "density_g_per_cm3": 1.23, "volume_Å3_per_atom": 8.57, "magnetic_order": "none", "covalent_groups_of_non_metals_per_formula_unit": {"C5H8N2": 1, "H2O": 1}, "dimensions_of_bonding": 0, "is_polar": true, "nearest_neighbours_Å": {"H–O": 0.99, "H–N": 1.03, "C–H": 1.08, "C–N": 1.33, "C–C": 1.37}, "neighbours": {"C1": "1 H at 1.08 Å, 1 C at 1.37 Å and 1 N at 1.38 Å (C–C–N 106°)", "C2": "2 N at 1.33 and 1.35 Å and 1 C at 1.48 Å", "C3 and C4": "3 H at 1.09 to 1.10 Å and 1 C at 1.48 to 1.49 Å", "C5": "2 C at 1.37 and 1.49 Å and 1 N at 1.38 Å", "H1, H2, H3, H5, H7, H9 and H10": "1 C at 1.08 to 1.10 Å", "H4": "1 N at 1.03 Å, facing 1 O at 1.73 Å (N–H···O 166°)", "H6": "1 O at 0.99 Å, facing 1 O at 1.71 Å (O–H···O 173°)", "H8": "1 O at 1.01 Å, facing 1 N at 1.65 Å (O–H···N 173°)", "O": "2 H at 0.99 and 1.01 Å (108° apart)", "N1": "1 H at 1.03 Å and 2 C at 1.35 and 1.38 Å (C–N–C 108°)", "N2": "2 C at 1.33 and 1.38 Å (107° apart)"}, "lowest_mixture_of_other_formulas": [{"formula": "NH3·H2O", "space_group": "Pbca", "share_of_atoms": 0.389, "formation_energy_eV_per_atom": -0.675}, {"formula": "C", "share_of_atoms": 0.25}, {"formula": "NH3", "space_group": "P2_13", "share_of_atoms": 0.222, "formation_energy_eV_per_atom": -0.365, "structure_is_from": "the Materials Project"}, {"formula": "CH4", "space_group": "I-43m", "share_of_atoms": 0.139, "formation_energy_eV_per_atom": -0.258, "structure_is_from": "the Materials Project"}], "energy_above_that_mixture_meV_per_atom": 93}, "measured": ["Measured at 200 K: a = 13.323 Å, b = 11.142 Å, c = 4.721 Å and β = 106.34° (Hosten and Betz, Zeitschrift für Kristallographie - New Crystal Structures, 2020; COD 8104916). The relaxed volume is 8.2% smaller. In the measured cell, the relaxed fractional coordinates put every atom but H within 0.13 Å of its measured place, and every H within 0.26 Å. A measured place of H is often rough, above all where it was found with X-rays, which hardly see H and put it too near the atom that it is bonded to.", "Measured: volume 9.34 Å³/atom (200 K, diffraction)."], "structure": {"cell": {"a": 13.059, "b": 10.871, "c": 4.5, "beta": 104.95}, "sites": [["C", "4a", 0, 0.1261, 0], ["C", "4a", 0.0085, 0.2872, 0.3022], ["C", "4a", 0.0498, 0.3767, 0.5534], ["C", "4a", 0.3113, 0.3346, 0.1589], ["C", "4a", 0.4077, 0.3084, 0.4102], ["H", "4a", 0.0258, 0.043, 0.9113], ["H", "4a", 0.0809, 0.3297, 0.7725], ["H", "4a", 0.1137, 0.433, 0.5083], ["H", "4a", 0.1347, 0.1555, 0.3798], ["H", "4a", 0.2445, 0.3601, 0.2518], ["H", "4a", 0.2466, 0.0236, 0.7505], ["H", "4a", 0.287, 0.2543, 0.0114], ["H", "4a", 0.3122, 0.117, 0.5886], ["H", "4a", 0.326, 0.4103, 0.0156], ["H", "4a", 0.486, 0.0622, 0.0752], ["O", "4a", 0.2445, 0.0678, 0.5572], ["N", "4a", 0.0629, 0.1878, 0.2474], ["N", "4a", 0.4146, 0.2076, 0.6004]], "relaxed_in": "r²SCAN+rVV10", "before_relaxation": {"source": "a measured one from the Crystallography Open Database", "space_group": "Cc", "cell": {"a": 13.323, "b": 11.142, "c": 4.721, "beta": 106.34}, "sites": [["C", "4a", 0, 0.1236, 0], ["C", "4a", 0.0098, 0.2802, 0.2888], ["C", "4a", 0.0508, 0.3671, 0.5311], ["C", "4a", 0.3144, 0.3372, 0.1598], ["C", "4a", 0.41, 0.3129, 0.4092], ["H", "4a", 0.0165, 0.0518, 0.9142], ["H", "4a", 0.0819, 0.3235, 0.7153], ["H", "4a", 0.1042, 0.4175, 0.484], ["H", "4a", 0.1229, 0.161, 0.341], ["H", "4a", 0.2547, 0.3516, 0.2381], ["H", "4a", 0.2558, 0.03, 0.6999], ["H", "4a", 0.2997, 0.2678, 0.0269], ["H", "4a", 0.3059, 0.111, 0.575], ["H", "4a", 0.3262, 0.4082, 0.0508], ["H", "4a", 0.4936, 0.0823, 0.0546], ["O", "4a", 0.2494, 0.0665, 0.5366], ["N", "4a", 0.0629, 0.1829, 0.2397], ["N", "4a", 0.4168, 0.2144, 0.5916]]}}, "notes_on_the_results": {"notes": ["DFT reaches this structure both by itself and after a learned potential has taken the relaxation's first steps. No distortion of lower symmetry was looked for, except any that an order of spins or orbitals brings, so the crystal may be unstable against one.", "Its volume ends 8% smaller than in the measured structure from which it began. The calculation leaves out thermal and zero-point expansion.", "The strongest bonds, judged by their lengths, form separate C₅H₈N₂ and H₂O groups, and the shortest contact between those is H–N at 1.65 Å. Between atoms other than H it is O–N at 2.66 Å.", "The relaxed crystal is itself among the listed phases, and the Materials Project or the COD lists a sample in its space group.", "No moments survive from a start with parallel spins.", "The band gap is indirect, from the zone-boundary point k = (0.5, 0.5, −0.5) to a point near k = (0, 0.19, 0). The least direct gap lies at a point near k = (0.3, 0, −0.48). Here k is in the reciprocal axes of the conventional cell."]}, "run_times": {"relaxation_and_ground_state": ["The learned potential PET-MAD, first guess at the structure, which DFT may not use (36 atoms): 32 s on 4 vCPUs (AMD EPYC).", "r²SCAN+rVV10 single point, 2 runs (36 atoms, 36 k-points, spin-polarised): 11 to 12 s each on 16 vCPUs (AMD EPYC).", "r²SCAN+rVV10 relaxation, 4 runs (36 atoms): from 8 s (24 k-points, 3 steps) to 24 s (36 k-points, 15 steps) on 16 vCPUs, summing to 67 s.", "r²SCAN+rVV10 single point with band energies, 2 runs (36 atoms, 36 k-points): 10 s (bands at 46 k-points) and 16 s (bands at 93 k-points) on 16 vCPUs (AMD EPYC).", "Together these used 33 vCPU-minutes."]}}